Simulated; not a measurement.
{"formula": "Y2O3", "space_group": "Pnma", "property": "point defect", "of": {"defect": "F on O's site", "site": ["O", "4c", 0.0255, 0.25, 0.3916]}, "method": {"name": "r²SCAN supercell at one k-point, searched from several starting structures in PBEsol, corrected for its size, and set against HSE06's band edges", "program": "VASP 6.6.1, with our DFT code for the band edges and the permittivity, and pydefect 0.10.1 for the correction", "known_error": "Twenty donors' levels were 0.15 eV from measured ones on average, but the seven deeper than 0.1 eV were 0.4 off and the worst 1.4; formation energies were 0.5 eV off for Schottky and Frenkel pairs, nearly all in halides, and a like calculation of neutral oxygen vacancies was 0.8 eV off."}, "notes": ["Charges from +1 to −1 were calculated, in a supercell of 120 atoms whose images lie 11.6 Å apart. There, at one mean-value k-point, away from Γ, VASP relaxed twelve defect structures with PBEsol, and then, with r²SCAN, the best at each charge that the defect held. A relaxation stops, often at its first step in the second functional, once it is predicted to gain under 4 meV more in the first or 8 meV in the second, and that gain is counted. One that runs out of steps may have up to 50 meV left. The size correction (after Kumagai and Oba) uses a static permittivity of 20 to 31 by axis. Of three sites it is on the one that is lowest at a charge of +1, by 0.08 and 0.36 eV in PBEsol. Its other charges were started only there, and on another site its levels may differ.", "The remaining notes are on the crystal's structure and ground state.", "The gap in r²SCAN is typically 20 to 30% too narrow, by our tests."], "caution": "Some of these results are doubtful; see the notes after them.", "values": {"host_band_gap_eV": 4.28, "stable_charges": [1, 0], "transition_levels": [{"charges": "+1/0", "above_valence_band_eV": 4.26, "below_conduction_band_eV": 0.02, "kind": "shallow donor"}], "formation_energy_with_fermi_level_at_valence_band_top_eV": {"+1": -3.85, "0": 0.41}, "formation_energy_with_fermi_level_in_mid_gap_eV": -1.71, "growth_for_these_energies": {"favours_the_defect": "most", "chemical_potentials_from_elements_at_0_K_eV": {"F": -6.34, "O": -6.28}, "in_equilibrium_with": ["elemental Y", "solid YOF from the Materials Project"]}}, "structure": {"cell": {"a": 5.975, "b": 3.315, "c": 12.926}, "sites": [["Y", "4c", 0.1822, 0.25, 0.198], ["Y", "4c", 0.2594, 0.25, 0.9492], ["O", "4c", 0.0255, 0.25, 0.3916], ["O", "4c", 0.1287, 0.25, 0.7806], ["O", "4c", 0.3614, 0.25, 0.5631]], "relaxed_in": "r²SCAN", "starting_structure": "a calculated one from the Materials Cloud three-dimensional crystals database, as copied in the data set Massive Atomic Diversity"}, "ground_state": {"method": "r²SCAN", "program": "our DFT code", "energy_above_hull_meV_per_atom": 101, "magnetic_order": "none"}, "notes_on_the_results": {"notes": ["Aligned by the mean electrostatic potential, HSE06's valence-band top lies 0.76 eV below r²SCAN's, and its conduction-band bottom 0.21 eV above r²SCAN's, whose gap is 3.30 eV with the supercell's settings. Unless it is said below, a deep level stays put while those edges move, so its depth changes by that edge's shift.", "The level (+1/0) is shallow: no deeper state of its electron was found by a search that began in PBEsol, and a hydrogen-like model with a calculated band mass of 0.68 free-electron masses binds it by roughly 0.016 eV.", "At a charge of +1, it has 5 Y at 2.32 to 2.79 Å, where O had 5 Y at 2.23 to 2.67 Å.", "At a charge of −1 the extra electrons spread widely from each of the search's usual starting structures that settled in PBEsol, whose conduction band lies too low. So four distorted starting structures were relaxed again at a k-point where that band lies 0.44 eV higher. None gave a settled structure with those electrons localised in the gap. A DX centre isn't ruled out.", "F₂ and O₂ are taken as no richer than at 1000 K and 1 bar, and all else is at 0 K. With the Fermi level less than 3.85 eV above the valence-band top its energy is below zero, so it would form until it had pushed the Fermi level back.", "Only the nearest neighbours are listed, so longer bonds may be left out. HSE06 often makes so wide a gap too narrow, by a few tenths of an eV or, in the widest, by over 2 eV, so levels may lie further from one edge or both than is given, and one just inside the true gap may be missed. The edges' error also passes into the formation energies of charged states, and of those with a shallow or localised carrier.", "The remaining notes are on the crystal's structure and ground state.", "The crystal lies 101 meV per atom above another structure of this formula, a measured one (COD 1513300) in space group Ia-3."]}, "run_times": {"this_property": ["Our DFT code, r²SCAN single point (20 atoms, 36 k-points): 11 s on 4 vCPUs (AMD EPYC).", "Our DFT code, HSE06 single point with band energies (20 atoms, 24 k-points, bands at 2 k-points): 54 s on 16 vCPUs (AMD EPYC).", "Our DFT code, r²SCAN single point with band energies (20 atoms, 135 k-points, bands at 4 k-points): 18 s on 4 vCPUs (AMD EPYC).", "Our DFT code, r²SCAN DFPT Γ-point phonons, permittivity and Born charges with their ground state (20 atoms, 36 k-points, further k-points of its own for the field's response): 48 s on 16 vCPUs (AMD EPYC).", "pydefect, finite-size charge corrections, 13 runs: 2 to 3 s each on 4 vCPUs (AMD EPYC), summing to 36 s.", "Its runs, timed or not, include those on the perfect crystal, and any on an element, but not those behind its hull of competing phases."]}}